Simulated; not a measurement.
{"formula": "Sr4Nb2O9", "space_group": "P6_3/m", "property": "point defect", "of": {"defect": "La on Sr's site", "site": ["Sr", "2b", 0, 0, 0]}, "method": {"name": "HSE06 supercell at one k-point, with the atoms held where r²SCAN left them after a search in PBEsol, and corrected for its size, with a higher spin's energy counted from its closed shell's by a second code", "program": "VASP 6.6.1, with our DFT code for the band gap and the permittivities, our DFT code for the energy of a higher spin against its closed shell, and pydefect 0.10.1 for the correction", "known_error": "Twenty donors' levels were 0.13 eV from measured ones on average, but the eight deeper than 0.1 eV were 0.3 off and the worst 1.2. None of those checks against measurement had a state whose energy was counted from its closed shell's by a second code, as one is here."}, "notes": ["Charges from +1 to −1 were calculated, in a supercell of 90 atoms whose images lie 10.2 Å apart. There, at one mean-value k-point, away from Γ, VASP relaxed ten defect structures with PBEsol, and then, with r²SCAN, the best at each charge that the defect held. A relaxation stops, often at its first step in the second functional, once it is predicted to gain under 4 meV more in the first or 8 meV in the second, and that gain is counted. One that runs out of steps may have up to 50 meV left. The size correction (after Kumagai and Oba) uses a static permittivity of 16.5 to 19.6 by axis. Of three sites it is on the one that is lowest at a charge of +1, by 0.26 and 0.29 eV in PBEsol. Its other charges were started only there, and on another site its levels may differ. Of the five sites that Sr has, only three were calculated.", "Where La has a partly filled d or f shell, its levels are less sure, since its structures and spins are r²SCAN's, and a hybrid too can misplace such a shell.", "In such a compound of Nb, HSE06's gap may be too wide as well as too narrow, and the levels' depths err with it.", "The remaining notes are on the crystal's structure and ground state.", "In a wide-gap oxide of Ti, V, Nb, Ta, Mo or W, the gap in r²SCAN is typically 0 to 15% below the measured edge of absorption, by our tests."], "caution": "Some of these results are doubtful; see the notes after them.", "values": {"host_band_gap_eV": 5.42, "stable_charges": null, "transition_levels": [{"charges": "+1/0", "above_valence_band_eV": 4.55, "below_conduction_band_eV": 0.86}, {"charges": "0/-1", "above_valence_band_eV": null, "below_conduction_band_eV": null}]}, "structure": {"cell": {"a": 5.883, "c": 15.692}, "sites": [["Sr", "2a", 0, 0, 0.25], ["Sr", "2b", 0, 0, 0], ["Sr", "4f", "1/3", "2/3", 0.1389], ["Nb", "4f", "1/3", "2/3", 0.6542], ["O", "6h", 0.448, 0.0374, 0.25], ["O", "12i", 0.0826, 0.3501, 0.6032]], "relaxed_in": "r²SCAN", "starting_structure": "a calculated one from the Materials Project"}, "ground_state": {"method": "r²SCAN", "program": "our DFT code", "energy_above_hull_meV_per_atom": 0, "magnetic_order": "none"}, "notes_on_the_results": {"notes": ["VASP then ran HSE06 on four of the defect's structures and on the perfect cell, with the atoms held. Those are the states that were stable in r²SCAN or might become so, and the hybrid hasn't tested any other charge. The valence-band top is the perfect cell's highest level, moved by r²SCAN's step from its k-point to the true top, and the gap of 5.4 eV is HSE06's by our DFT code.", "The study in r²SCAN has these doubts. At a charge of −1, but for the move of the conduction-band bottom to HSE06's, electrons are bound hardly more deeply than in the perfect crystal, if at all, and may lie on the host. So that charge isn't counted. By this method an electron also traps itself in the perfect crystal, by 0.85 eV, so no more than the rest of its depth binds it to the defect. Whether a charge more negative than 0 is stable isn't known, since that turns on an energy that this method can't give. The hybrid ran only on its structures, so a level beside a charge of −1 isn't settled here either.", "As the Fermi level rises through the gap, the defect's charge seems to go from +1 to 0, then −1. (+1/0) lies 4.55 eV above the valence-band top and 0.86 eV below the conduction-band bottom. (0/−1) isn't settled, and came out 4.55 eV above the valence-band top and 0.86 eV below the conduction-band bottom.", "At a charge of +1, it has 6 O at 2.39 Å, where Sr had 6 O at 2.47 Å. At a charge of 0, with one unpaired electron and 80% of the atoms' spin on two Nb, it has 6 O at 2.32 to 2.46 Å, where Sr had 6 O at 2.47 Å. At a charge of −1, with two unpaired electrons and 67% of the atoms' spin on four Nb, it has 6 O at 2.35 to 2.44 Å, where Sr had 6 O at 2.47 Å.", "Where a closed shell's last filled and first empty orbitals lay close in energy and were at least partly localised, our DFT code relaxed it in r²SCAN both without spin and as a triplet. For the charge of −1, where they lay 0.43 eV apart, the triplet was then relaxed in VASP too, and there it lies 0.23 eV lower than the closed shell, and so takes its place. Our DFT code then ran HSE06 on both spins, each held at its own structure in r²SCAN. The higher spin's energy is VASP's for the closed shell plus our DFT code's difference, and its atoms' spins are our DFT code's, by Hirshfeld's partition. In HSE06 the triplet at −1 is 0.10 eV lower than the closed shell, and takes its place. That is too near for HSE06 to settle the spin. No state with opposed spins and no net moment was sought.", "With self-interaction taken out, the study in r²SCAN traps an electron 1.10 eV from the conduction-band bottom, at a charge of 0. Methods can differ by half an eV or more on such a carrier, even on one structure.", "Each charge's spin was chosen in PBEsol, unless a triplet was run as above, and at a k-point that splits degenerate levels, so a higher one may be the true one. Only the nearest neighbours are listed, so longer bonds may be left out.", "The remaining notes are on the crystal's structure and ground state.", "The crystal's relaxation began in space group P-1 with 30 atoms in the primitive cell, and ended within 0.03 Å of the higher symmetry of space group P6_3/m."]}, "run_times": {"this_property": ["Our DFT code, r²SCAN single point, 2 runs (30 atoms): 16 s (24 k-points) and 48 s (112 k-points) on 16 vCPUs (Intel Xeon).", "Our DFT code, HSE06 single point with band energies (30 atoms, 16 k-points, bands at 1 k-point): 4.0 min on 16 vCPUs (Intel Xeon).", "Our DFT code, r²SCAN single point with band energies (30 atoms, 50 k-points, bands at 4 k-points): 13 s on 16 vCPUs (Intel Xeon).", "Our DFT code, r²SCAN DFPT Γ-point phonons, permittivity and Born charges with their ground state (30 atoms, 24 k-points, 32-point k-mesh for the field's response in a reduced basis): 37 min on 16 vCPUs (Intel Xeon).", "pydefect, finite-size charge corrections, 18 runs: 2 to 5 s each on 4 vCPUs (AMD EPYC), summing to 48 s.", "Our DFT code, r²SCAN relaxation of a supercell's atoms, to compare its spins, 2 runs (90 atoms, 1 k-point): 2.1 min (3 steps) and 11 min (spin-polarised, 10 steps) on 4 vCPUs.", "Our DFT code, HSE06 single point of a supercell, to compare its spins, 2 runs (90 atoms, 1 k-point): 6.0 min and 7.7 min (spin-polarised) on 4 vCPUs (Intel Xeon).", "Its runs, timed or not, include those on the perfect crystal, and the semilocal search for the defect's structures."]}}